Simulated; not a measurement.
{"material": "amorphous SiO₂/largely crystalline HfO₂ with an oxide layer of 75% Lu and 25% Ca", "family": "dipole layers between amorphous silica and largely crystalline hafnia", "design": {"dopant": "Ca", "codopant": "Lu", "share": 75}, "added_cations_1e14_per_cm2": {"Ca": 1.81, "Lu": 5.44}, "method": "Learned potentials made this structure. NEP89 quenched the two films, and PET-MAD relaxed them, and then, with every mass set to 25 u, melted the middle of the stack at 5000 K, held it at 3200 K for 4.5 ps, cooled it to 1400 K in 9 ps and then to 100 K, and relaxed it. r²SCAN at 500 eV (PAW, Γ point, dipole correction) then relaxed it for up to 12 steps, towards 0.12 eV/Å. Atoms tagged 0 stayed where the potentials put them, and those tagged 2 moved as one body. The undoped stacks' and crystalline oxides' values were calculated beforehand in the DFT code, with the same PAW files. A threshold shift is the vacuum step of a blank, which is the same stack with a layer of HfO₂, less this stack's.", "check_against_measurements": "This method missed its check: for six elements, differences between mean shifts were 0.32 V off, where 0.25 was allowed and predicting no change gives 0.44. That supports a large change's direction, and not its size. The other quantities are unchecked. No measured shift was compared for Ca. No measured shift was compared for Lu.", "limits": "There is no silicon channel, gate metal or fixed charge, and the layer was put at the interface by hand. The potentials have no explicit long-range electrostatics. PET-MAD's energies favour large dipoles more than r²SCAN's do, so it probably exaggerates differences between layers. The slab's free faces can set its gap. The melt's height is fixed by an assumed volume for each oxide, which the added thickness mostly repeats.", "note": "This is one small glass. Its step scatters from glass to glass by 0.6 to 1.2 V, depending on the layer, so only the mean of many is a prediction. A state's shares are as the DFT code divides it among the atoms, and another division would give other shares.", "zero_of_the_shifts": "The blank only adds HfO₂ to HfO₂, which should shift nothing, yet its vacuum step lies 0.26 ± 0.05 V from that of the stack with no layer, for an unknown cause. So the zero of these shifts is unsure by about that much, and those from the blank were mostly more negative than the measured ones.", "threshold_shift_of_all_cells_V": {"mean": -0.442, "standard_error": 0.078, "cells": 128, "mean_from_the_stack_with_no_layer": -0.178}, "r2SCAN": {"vacuum_step_hafnia_less_silica_eV": -0.728, "slab_gap_eV": 4.475, "highest_filled_state_shares": {"Si": 0.01, "O": 0.89, "Hf": 0.02, "Lu": 0.07, "Ca": 0.0}, "lowest_empty_state_shares": {"Si": 0.01, "O": 0.42, "Hf": 0.53, "Lu": 0.03, "Ca": 0.01}, "threshold_shift_V": -0.781, "largest_force_left_eV_per_angstrom": 0.089, "dopants": {"Ca": {"effective_coordination_number": 5.16, "oxygen_bond_angstrom": 2.321, "share_of_its_oxygens_on_Si": 0.27, "share_of_its_oxygens_on_Hf": 0.64}, "Lu": {"effective_coordination_number": 5.2, "oxygen_bond_angstrom": 2.217, "share_of_its_oxygens_on_Si": 0.44, "share_of_its_oxygens_on_Hf": 0.68}}, "Si_O_Si_bridges": 43, "oxygens_on_one_Si": 10, "O_O_bonds": 0}, "structure_from_the_learned_potentials": {"cell_angstrom": [10.5, 10.5, 29.0], "elements": "Si O O O O O O Si O Si O O Si O Si Si O O O O O O O Si O Si Si Si O Si O O Si O Si O O O Si Si O O O O O O Si Si O O O O O O Si Si O O O O O Si Si O O O O Si O Si O Si O Hf Hf O Hf Hf Hf O O Hf Hf O O Hf Hf O Hf O O O O O O O Hf O Hf Hf O O O Hf O O O O O O Hf O O Hf O O O Hf O O O Hf O O O Hf O Hf O O O O O O O Hf Hf O Hf Hf O O O O Lu O O O Lu O O Ca Lu Lu Lu O O O Ca Lu O O O", "tags": "0001010101010001011001101010100111000001011010011110001100101100101111101222212122212212112121222111122122112211111112222221122111212121122121111111111111111111111", "positions_angstrom": [[4.192, 7.309, 6.239], [10.113, 2.678, 6.915], [5.676, 0.878, 5.117], [4.143, 3.112, 9.935], [7.445, 2.252, 6.622], [1.19, 7.665, 13.457], [2.158, 2.069, 6.393], [5.548, 9.971, 10.942], [2.629, 6.923, 6.011], [5.733, 10.046, 14.123], [1.363, 6.406, 8.339], [4.657, 4.689, 11.982], [7.486, 5.762, 8.573], [6.693, 7.176, 8.46], [5.198, 10.013, 5.936], [8.303, 0.321, 9.746], [8.448, 8.192, 6.372], [7.758, 5.146, 10.035], [7.084, 9.534, 14.911], [10.499, 6.681, 5.972], [5.989, 3.708, 5.249], [2.506, 5.1, 10.415], [9.691, 9.375, 14.231], [3.377, 1.341, 7.189], [9.352, 0.413, 10.999], [1.363, 6.176, 6.711], [1.676, 1.324, 12.712], [5.959, 2.256, 5.999], [5.734, 9.683, 12.54], [1.162, 3.162, 7.075], [6.44, 9.789, 6.957], [8.893, 5.102, 12.36], [1.343, 4.955, 9.314], [5.965, 1.156, 14.488], [8.837, 1.728, 7.219], [5.156, 6.067, 5.879], [8.263, 9.516, 8.775], [6.666, 4.734, 7.619], [5.213, 7.354, 9.077], [9.037, 4.557, 10.869], [4.788, 8.552, 5.332], [4.339, 0.499, 10.721], [4.848, 5.878, 9.678], [4.737, 2.256, 7.099], [6.836, 0.284, 10.418], [1.644, 3.34, 8.63], [6.424, 5.077, 6.025], [9.326, 1.74, 11.958], [2.705, 1.762, 13.929], [6.342, 3.541, 13.701], [8.122, 1.593, 13.018], [8.926, 6.031, 7.89], [8.643, 1.626, 8.827], [3.774, 10.405, 6.605], [7.172, 2.259, 14.131], [8.369, 8.476, 14.688], [4.245, 7.67, 7.836], [7.83, 5.786, 5.524], [5.254, 8.544, 10.193], [1.404, 4.589, 6.388], [1.335, 10.244, 12.827], [0.764, 9.15, 13.924], [8.938, 6.659, 6.379], [8.978, 0.225, 6.607], [2.378, 5.236, 14.162], [2.813, 1.052, 8.686], [10.444, 4.966, 10.138], [3.391, 1.66, 10.107], [2.258, 1.806, 11.272], [4.093, 4.671, 10.504], [8.021, 7.436, 13.538], [8.029, 9.513, 7.165], [5.879, 9.95, 18.073], [9.551, 1.509, 23.457], [4.303, 9.343, 22.356], [0.804, 7.904, 23.88], [6.052, 1.508, 23.457], [9.874, 2.52, 16.659], [9.551, 6.759, 23.456], [4.28, 9.621, 20.15], [2.553, 8.226, 22.063], [7.801, 9.346, 22.359], [2.553, 6.755, 23.453], [4.345, 4.514, 20.156], [0.799, 5.463, 23.822], [0.802, 4.092, 22.354], [9.566, 5.036, 19.713], [7.797, 5.465, 23.829], [2.397, 0.352, 19.691], [0.905, 9.434, 20.221], [7.803, 2.658, 23.883], [0.203, 2.051, 12.772], [6.052, 2.978, 22.067], [4.135, 4.09, 16.004], [7.803, 7.907, 23.883], [4.302, 7.904, 23.882], [7.801, 4.095, 22.357], [1.725, 9.377, 15.238], [1.028, 8.005, 18.273], [5.801, 0.532, 19.782], [7.719, 10.043, 20.086], [2.552, 2.976, 22.062], [4.3, 2.654, 23.881], [4.434, 8.327, 18.324], [7.797, 0.216, 23.831], [9.54, 0.256, 21.872], [5.696, 4.715, 17.926], [5.71, 7.339, 19.527], [0.805, 2.654, 23.881], [2.548, 0.251, 21.871], [2.395, 5.354, 19.78], [8.194, 6.189, 18.661], [0.509, 6.512, 19.517], [4.371, 3.114, 18.025], [0.753, 1.343, 19.256], [2.889, 7.174, 19.02], [1.148, 1.667, 16.315], [0.803, 9.342, 22.355], [9.551, 8.23, 22.068], [6.047, 0.255, 21.871], [0.799, 0.213, 23.824], [4.302, 4.093, 22.354], [2.549, 5.501, 21.87], [9.652, 3.974, 17.991], [5.739, 7.601, 16.98], [6.052, 6.756, 23.456], [6.046, 5.504, 21.87], [6.227, 5.466, 19.707], [2.617, 9.683, 17.922], [0.831, 4.15, 20.308], [4.303, 0.213, 23.827], [8.82, 1.077, 17.759], [6.053, 8.229, 22.068], [3.929, 1.681, 19.533], [9.54, 5.505, 21.87], [5.391, 5.833, 16.179], [9.674, 0.115, 19.499], [9.552, 2.98, 22.068], [2.552, 1.506, 23.454], [2.72, 0.599, 15.807], [4.302, 5.462, 23.826], [9.829, 9.054, 18.298], [7.774, 4.245, 20.308], [2.592, 4.17, 18.164], [9.049, 5.767, 16.601], [10.36, 4.287, 15.518], [8.039, 2.323, 15.529], [7.247, 5.419, 15.467], [6.768, 0.992, 16.835], [0.628, 6.69, 16.824], [4.987, 6.224, 14.191], [7.632, 8.322, 18.205], [6.928, 5.657, 13.346], [4.007, 3.898, 13.85], [3.206, 7.51, 14.464], [4.236, 1.505, 16.72], [6.222, 2.088, 18.529], [8.992, 2.956, 10.962], [0.289, 5.573, 13.464], [1.963, 5.054, 16.275], [4.32, 9.607, 14.774], [8.622, 7.827, 16.127], [3.381, 6.787, 16.377]]}, "structure_after_r2SCAN": {"cell_angstrom": [10.5, 10.5, 29.0], "elements": "Si O O O O O O Si O Si O O Si O Si Si O O O O O O O Si O Si Si Si O Si O O Si O Si O O O Si Si O O O O O O Si Si O O O O O O Si Si O O O O O Si Si O O O O Si O Si O Si O Hf Hf O Hf Hf Hf O O Hf Hf O O Hf Hf O Hf O O O O O O O Hf O Hf Hf O O O Hf O O O O O O Hf O O Hf O O O Hf O O O Hf O O O Hf O Hf O O O O O O O Hf Hf O Hf Hf O O O O Lu O O O Lu O O Ca Lu Lu Lu O O O Ca Lu O O O", "tags": "0001010101010001011001101010100111000001011010011110001100101100101111101222212122212212112121222111122122112211111112222221122111212121122121111111111111111111111", "positions_angstrom": [[4.192, 7.309, 6.239], [10.113, 2.678, 6.915], [5.676, 0.878, 5.117], [4.14, 3.121, 9.901], [7.445, 2.252, 6.622], [1.192, 7.656, 13.357], [2.158, 2.069, 6.393], [5.523, 9.999, 10.919], [2.629, 6.923, 6.011], [5.743, 10.103, 14.084], [1.363, 6.406, 8.339], [4.637, 4.683, 11.971], [7.486, 5.762, 8.573], [6.693, 7.176, 8.46], [5.198, 10.013, 5.936], [8.28, 0.322, 9.739], [8.448, 8.192, 6.372], [7.764, 5.125, 10.023], [7.123, 9.63, 14.847], [10.499, 6.681, 5.972], [5.989, 3.708, 5.249], [2.507, 5.103, 10.406], [9.701, 9.437, 14.04], [3.377, 1.341, 7.189], [9.33, 0.395, 10.982], [1.363, 6.176, 6.711], [1.684, 1.305, 12.663], [5.959, 2.256, 5.999], [5.723, 9.722, 12.508], [1.162, 3.162, 7.075], [6.44, 9.789, 6.957], [8.919, 5.124, 12.337], [1.346, 4.96, 9.308], [5.954, 1.226, 14.401], [8.837, 1.728, 7.219], [5.156, 6.067, 5.879], [8.263, 9.516, 8.775], [6.666, 4.734, 7.619], [5.213, 7.354, 9.077], [9.06, 4.566, 10.856], [4.788, 8.552, 5.332], [4.3, 0.52, 10.735], [4.848, 5.879, 9.669], [4.737, 2.256, 7.099], [6.789, 0.317, 10.352], [1.644, 3.34, 8.63], [6.424, 5.077, 6.025], [9.337, 1.731, 11.924], [2.717, 1.753, 13.852], [6.331, 3.601, 13.625], [8.069, 1.639, 12.902], [8.926, 6.031, 7.89], [8.643, 1.626, 8.827], [3.774, 10.405, 6.605], [7.167, 2.321, 14.037], [8.379, 8.551, 14.522], [4.245, 7.67, 7.836], [7.83, 5.786, 5.524], [5.235, 8.565, 10.172], [1.404, 4.589, 6.388], [1.398, 10.213, 12.679], [0.778, 9.155, 13.79], [8.938, 6.659, 6.379], [8.978, 0.225, 6.607], [2.468, 5.235, 14.058], [2.813, 1.052, 8.686], [10.456, 5.011, 10.131], [3.372, 1.684, 10.098], [2.212, 1.864, 11.224], [4.092, 4.671, 10.494], [7.927, 7.582, 13.348], [8.029, 9.513, 7.165], [5.912, 10.001, 17.937], [9.577, 1.556, 23.317], [4.329, 9.389, 22.216], [0.83, 7.95, 23.741], [6.078, 1.554, 23.318], [9.918, 2.578, 16.517], [9.577, 6.805, 23.316], [4.299, 9.663, 20.006], [2.579, 8.272, 21.924], [7.827, 9.392, 22.22], [2.579, 6.802, 23.313], [4.38, 4.567, 20.019], [0.825, 5.509, 23.683], [0.828, 4.138, 22.215], [9.601, 5.09, 19.572], [7.823, 5.512, 23.69], [2.425, 0.41, 19.584], [0.951, 9.464, 20.072], [7.829, 2.704, 23.743], [0.189, 1.982, 12.792], [6.078, 3.024, 21.928], [4.185, 4.15, 15.898], [7.829, 7.953, 23.744], [4.328, 7.95, 23.742], [7.827, 4.142, 22.218], [1.714, 9.402, 15.11], [1.054, 8.051, 18.186], [5.82, 0.569, 19.651], [7.75, 10.084, 19.948], [2.578, 3.022, 21.923], [4.326, 2.701, 23.742], [4.49, 8.362, 18.172], [7.823, 0.262, 23.692], [9.566, 0.302, 21.732], [5.74, 4.773, 17.801], [5.763, 7.391, 19.379], [0.831, 2.7, 23.741], [2.574, 0.298, 21.731], [2.421, 5.423, 19.653], [8.248, 6.239, 18.5], [0.545, 6.583, 19.445], [4.41, 3.174, 17.917], [0.784, 1.394, 19.182], [2.926, 7.247, 18.892], [1.176, 1.687, 16.24], [0.829, 9.388, 22.215], [9.577, 8.276, 21.928], [6.073, 0.301, 21.732], [0.825, 0.259, 23.685], [4.328, 4.139, 22.215], [2.575, 5.548, 21.73], [9.707, 4.02, 17.854], [5.808, 7.648, 16.843], [6.078, 6.802, 23.317], [6.072, 5.551, 21.73], [6.263, 5.517, 19.574], [2.659, 9.796, 17.737], [0.864, 4.209, 20.168], [4.329, 0.259, 23.688], [8.861, 1.134, 17.628], [6.079, 8.275, 21.928], [3.957, 1.726, 19.412], [9.566, 5.552, 21.731], [5.443, 5.892, 16.044], [9.696, 0.168, 19.349], [9.578, 3.026, 21.928], [2.578, 1.552, 23.315], [2.732, 0.539, 15.857], [4.328, 5.508, 23.686], [9.86, 9.11, 18.154], [7.81, 4.303, 20.17], [2.629, 4.231, 18.046], [9.101, 5.811, 16.456], [10.437, 4.328, 15.383], [8.07, 2.394, 15.404], [7.292, 5.481, 15.326], [6.809, 1.054, 16.726], [0.663, 6.713, 16.762], [5.05, 6.398, 14.087], [7.676, 8.371, 18.027], [6.921, 5.739, 13.23], [4.011, 3.762, 13.804], [3.246, 7.549, 14.343], [4.262, 1.58, 16.613], [6.258, 2.142, 18.426], [9.102, 2.967, 10.924], [0.416, 5.528, 13.3], [2.011, 5.108, 16.17], [4.349, 9.655, 14.761], [8.693, 7.857, 15.926], [3.432, 6.85, 16.271]]}, "run_times": ["melt and quench of 2 cells with the learned potential PET-MAD, 64 runs (163 atoms): 2,431 to 6,362 s each on 4 vCPUs (AMD EPYC, Intel Xeon).", "r²SCAN relaxation, 128 runs (163 atoms): 152 to 1,458 s each on 16 vCPUs (AMD EPYC, Intel Xeon).", "HSE06 single point, 4 runs (163 atoms): 861 to 1,273 s each on 16 vCPUs (AMD EPYC, Intel Xeon)."]}